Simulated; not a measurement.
{"material": "amorphous Tm₂Zr₂O₇ on 4H-SiC", "family": "amorphous insulators on GaN and silicon carbide", "design": {"channel": "4H-SiC", "host": "Zr", "guest": "Tm", "share": 0.5, "nitrogen": 0}, "what": "one cell of amorphous Tm₂Zr₂O₇", "formula": "Tm18Zr18O63", "method": "Quenched from the melt with the learned potential PET-MAD, which also gave the vibrations, and relaxed with its cell in r²SCAN (our DFT code). The gap with vibrations is from one snapshot, so its difference from the gap at rest is noisy. A gap is at Γ. It passes over one filled level for every 20 anions, and up to as many empty ones that are spread over fewer than ten atoms. The optical permittivity is from r²SCAN in VASP.", "check_against_measurements": {"summary": "Barriers for holes were compared with 18 photoemission values from three groups, mostly of simple oxides on GaN. A change of insulator within one group's values was 0.63 eV off, against 1.03 eV for predicting no change, but among the metal oxides alone it was hardly better than predicting no change. Barriers for electrons failed the same check (1.6 eV off, no better than no change), and oxynitrides, the interface's own dipole and the other properties are unchecked.", "properties": {"barrier for holes": {"bar": "missed, with an error in a change of 0.63 eV, where 0.5 was allowed and predicting no change gives 1.03", "least_change_taken_as_resolved": "0.65 eV"}}, "failed": {"barrier for electrons": "an error in a change of 1.63 eV, against a bar of 0.50 and 1.60 for predicting no change"}}, "known_limit": "Against 12 measured cases on GaN and SiC, ten of this method's conduction edges were within about 0.8 eV, as often high as low. MgO's was about 3 eV too low, and that of an oxide of Al and Ti 1.5 eV too high. So a change in the barrier for electrons between insulators was no better than predicting none. Where our DFT code holds a lanthanide's 4f shell in the core, it uses pslibrary's PAW files with an added f projector. That projector was set by agreement with VASP, so a repeat in VASP isn't wholly independent.", "caveats": ["The learned potential treated Tm as Lu. DFT has Tm with its 4f shell in the core, so the edges leave out any 4f levels.", "By our own rule, a cell is partly crystallised if its cations' strongest Bragg peak is over half a perfect crystal's. Glassy ones have 0.15 to 0.4 of it, and some lie between.", "The hybrid's gaps of these glasses can miss those of real films by about 2 eV either way. Silica's is 9.9 eV against a measured 8.9 (Afanas'ev and Stesmans, 2000), and MgO's barriers on GaN are 2.3 eV for holes and 0.1 for electrons, against a measured 1.2 and 2.8 (Supardan and colleagues, 2019)."], "quench_ps": 14.7, "partly_crystallised": false, "density_g_cm3": 7.091, "optical_permittivity_zz": 4.091, "gap_ev": {"r2scan": 4.429, "hse06": 5.506, "dielectric_dependent_pbe0": 6.216, "dielectric_dependent_pbe0_with_vibrations": 6.15}, "cations": {"Tm": {"anions_around": 6.611, "median_bond_angstrom": 2.239}, "Zr": {"anions_around": 6.056, "median_bond_angstrom": 2.111}}, "largest_force_left_ev_angstrom": 0.047, "structure_from_learned_potential": {"lattice_angstrom": [[11.006, 0.0, 0.0], [0.0, 11.006, 0.0], [0.0, 0.0, 11.006]], "sites_fractional": [["Tm", 0.8105, 0.4237, 0.8814], ["O", 0.8173, 0.3498, 0.0613], ["O", 0.196, 0.9464, 0.4574], ["Zr", 0.6736, 0.217, 0.0576], ["Tm", 0.4091, 0.9741, 0.3908], ["Zr", 0.8972, 0.9007, 0.5662], ["Zr", 0.3836, 0.6994, 0.2269], ["Tm", 0.2911, 0.1772, 0.8605], ["O", 0.1895, 0.5149, 0.0861], ["O", 0.8713, 0.2865, 0.7535], ["O", 0.5407, 0.8895, 0.5306], ["Zr", 0.0034, 0.1566, 0.7554], ["O", 0.8066, 0.7796, 0.8228], ["O", 0.3064, 0.8168, 0.6705], ["O", 0.3891, 0.0717, 0.5739], ["Zr", 0.4643, 0.2521, 0.5815], ["Zr", 0.2195, 0.1366, 0.1973], ["O", 0.2699, 0.2902, 0.5579], ["Tm", 0.9981, 0.6252, 0.6977], ["Zr", 0.5033, 0.4137, 0.8202], ["O", 0.3741, 0.3634, 0.9477], ["O", 0.0817, 0.0132, 0.1801], ["O", 0.3953, 0.5274, 0.2824], ["O", 0.6529, 0.5373, 0.8367], ["Zr", 0.7238, 0.1333, 0.3913], ["Tm", 0.7035, 0.6673, 0.6943], ["O", 0.0493, 0.0579, 0.9037], ["O", 0.8581, 0.0328, 0.4472], ["Zr", 0.7397, 0.9402, 0.8784], ["Tm", 0.9534, 0.3556, 0.4935], ["Tm", 0.2561, 0.6271, 0.9475], ["O", 0.5471, 0.7911, 0.2348], ["O", 0.2576, 0.5702, 0.5274], ["O", 0.293, 0.1447, 0.3645], ["Tm", 0.1973, 0.7546, 0.4679], ["Tm", 0.2958, 0.4184, 0.4049], ["O", 0.1826, 0.5884, 0.7692], ["Tm", 0.1658, 0.8933, 0.798], ["O", 0.6291, 0.1568, 0.5485], ["O", 0.9349, 0.568, 0.866], ["Tm", 0.3983, 0.6434, 0.6535], ["O", 0.76, 0.7919, 0.5563], ["O", 0.4503, 0.226, 0.764], ["O", 0.6416, 0.3018, 0.8933], ["O", 0.6059, 0.0189, 0.778], ["Zr", 0.2053, 0.4236, 0.6876], ["Zr", 0.0784, 0.4128, 0.187], ["O", 0.327, 0.9601, 0.2037], ["O", 0.5931, 0.8698, 0.9906], ["O", 0.7646, 0.8211, 0.3176], ["O", 0.9926, 0.7437, 0.4555], ["O", 0.3965, 0.4396, 0.6714], ["Zr", 0.8909, 0.689, 0.3168], ["O", 0.1423, 0.2926, 0.7999], ["O", 0.7394, 0.623, 0.0591], ["Zr", 0.1981, 0.1111, 0.5282], ["Tm", 0.1445, 0.8387, 0.1392], ["O", 0.59, 0.0287, 0.3285], ["O", 0.333, 0.7869, 0.0504], ["O", 0.4973, 0.37, 0.443], ["O", 0.7772, 0.1233, 0.1949], ["O", 0.9737, 0.75, 0.1727], ["O", 0.5584, 0.0768, 0.0799], ["O", 0.0478, 0.462, 0.6135], ["O", 0.7728, 0.3247, 0.4072], ["O", 0.4208, 0.591, 0.8437], ["Zr", 0.418, 0.9635, 0.0365], ["O", 0.7102, 0.587, 0.3541], ["Tm", 0.6811, 0.9298, 0.1736], ["Tm", 0.9038, 0.718, 0.9913], ["O", 0.3148, 0.1281, 0.0431], ["Tm", 0.7362, 0.4795, 0.1843], ["O", 0.0614, 0.2423, 0.1318], ["Tm", 0.5697, 0.6783, 0.9528], ["O", 0.8352, 0.9103, 0.0394], ["O", 0.7856, 0.1176, 0.9314], ["O", 0.8108, 0.5255, 0.5948], ["Zr", 0.61, 0.7603, 0.4178], ["O", 0.448, 0.5872, 0.0731], ["O", 0.3528, 0.9763, 0.8606], ["Zr", 0.6618, 0.4556, 0.4965], ["O", 0.618, 0.3616, 0.6569], ["O", 0.1077, 0.7751, 0.9508], ["O", 0.9247, 0.5139, 0.2386], ["O", 0.034, 0.8211, 0.6735], ["O", 0.0289, 0.1897, 0.5629], ["O", 0.5706, 0.6186, 0.5496], ["O", 0.2061, 0.7212, 0.2759], ["Tm", 0.6994, 0.1871, 0.736], ["O", 0.2689, 0.3284, 0.2164], ["O", 0.4002, 0.764, 0.4072], ["Tm", 0.9417, 0.0904, 0.0701], ["O", 0.1763, 0.0695, 0.7089], ["O", 0.0964, 0.3921, 0.368], ["Zr", 0.4016, 0.4157, 0.1241], ["O", 0.86, 0.0234, 0.7105], ["O", 0.5765, 0.3549, 0.1488], ["Zr", 0.4665, 0.929, 0.6934], ["O", 0.5461, 0.7708, 0.7562]]}, "structure_after_r2scan": {"lattice_angstrom": [[10.781, 0.072, 0.31], [0.072, 11.013, -0.172], [0.31, -0.172, 11.236]], "sites_fractional": [["Tm", 0.813, 0.4249, 0.8842], ["O", 0.816, 0.3443, 0.0569], ["O", 0.1943, 0.946, 0.4594], ["Zr", 0.6723, 0.2162, 0.0543], ["Tm", 0.4076, 0.9723, 0.3841], ["Zr", 0.9089, 0.8963, 0.5542], ["Zr", 0.3843, 0.6962, 0.2256], ["Tm", 0.2827, 0.1806, 0.8676], ["O", 0.1972, 0.514, 0.1013], ["O", 0.8651, 0.2904, 0.7434], ["O", 0.5443, 0.8907, 0.5239], ["Zr", 0.9977, 0.1566, 0.7592], ["O", 0.8233, 0.7673, 0.8158], ["O", 0.3123, 0.8226, 0.6683], ["O", 0.388, 0.0723, 0.5665], ["Zr", 0.4602, 0.2493, 0.5842], ["Zr", 0.2187, 0.1359, 0.2008], ["O", 0.2643, 0.2926, 0.5591], ["Tm", 0.0147, 0.644, 0.7372], ["Zr", 0.5043, 0.4132, 0.8172], ["O", 0.367, 0.3669, 0.9462], ["O", 0.0783, 0.015, 0.1771], ["O", 0.3951, 0.5257, 0.282], ["O", 0.6606, 0.5366, 0.8268], ["Zr", 0.7285, 0.1306, 0.3909], ["Tm", 0.7062, 0.666, 0.6816], ["O", 0.0631, 0.0662, 0.9048], ["O", 0.8632, 0.027, 0.444], ["Zr", 0.755, 0.9394, 0.8706], ["Tm", 0.9408, 0.3663, 0.5213], ["Tm", 0.2572, 0.6208, 0.9548], ["O", 0.541, 0.7986, 0.2344], ["O", 0.2583, 0.5696, 0.5331], ["O", 0.2863, 0.1443, 0.3644], ["Tm", 0.1969, 0.7545, 0.4757], ["Tm", 0.2945, 0.417, 0.4075], ["O", 0.1993, 0.5906, 0.775], ["Tm", 0.1677, 0.9024, 0.7975], ["O", 0.6315, 0.1504, 0.5503], ["O", 0.9506, 0.5585, 0.8912], ["Tm", 0.3913, 0.6407, 0.6636], ["O", 0.769, 0.7876, 0.5474], ["O", 0.4519, 0.2183, 0.7632], ["O", 0.6381, 0.3019, 0.8942], ["O", 0.6145, 0.011, 0.7795], ["Zr", 0.197, 0.4208, 0.6908], ["Zr", 0.0774, 0.4138, 0.2018], ["O", 0.3265, 0.9649, 0.1981], ["O", 0.5984, 0.8684, 0.986], ["O", 0.7572, 0.8169, 0.3094], ["O", 0.9966, 0.7576, 0.4385], ["O", 0.3904, 0.4336, 0.6799], ["Zr", 0.888, 0.6887, 0.3181], ["O", 0.1333, 0.2972, 0.8057], ["O", 0.7331, 0.6166, 0.0516], ["Zr", 0.1945, 0.1118, 0.5295], ["Tm", 0.1446, 0.839, 0.1411], ["O", 0.5891, 0.0364, 0.3262], ["O", 0.3359, 0.7841, 0.0476], ["O", 0.4927, 0.3615, 0.4443], ["O", 0.7747, 0.124, 0.189], ["O", 0.972, 0.749, 0.173], ["O", 0.5595, 0.0746, 0.0781], ["O", 0.0374, 0.4806, 0.6365], ["O", 0.7762, 0.3182, 0.4107], ["O", 0.4262, 0.5905, 0.8471], ["Zr", 0.4193, 0.964, 0.029], ["O", 0.7017, 0.5832, 0.3503], ["Tm", 0.6789, 0.9315, 0.1703], ["Tm", 0.9016, 0.7168, 0.0011], ["O", 0.3167, 0.1323, 0.0441], ["Tm", 0.7283, 0.4812, 0.1778], ["O", 0.0608, 0.2446, 0.1411], ["Tm", 0.5707, 0.6779, 0.9489], ["O", 0.8389, 0.9117, 0.0313], ["O", 0.7977, 0.1184, 0.9228], ["O", 0.8021, 0.5156, 0.5772], ["Zr", 0.6017, 0.7539, 0.4135], ["O", 0.4521, 0.5829, 0.0725], ["O", 0.3506, 0.9783, 0.8598], ["Zr", 0.6536, 0.4512, 0.4893], ["O", 0.6134, 0.3587, 0.6522], ["O", 0.1062, 0.7732, 0.9436], ["O", 0.9185, 0.5172, 0.2287], ["O", 0.0524, 0.8193, 0.6588], ["O", 0.0248, 0.1936, 0.5736], ["O", 0.5656, 0.6177, 0.5502], ["O", 0.207, 0.7304, 0.2777], ["Tm", 0.692, 0.1855, 0.7334], ["O", 0.2667, 0.327, 0.2246], ["O", 0.3989, 0.7609, 0.4066], ["Tm", 0.9456, 0.0978, 0.07], ["O", 0.1752, 0.074, 0.707], ["O", 0.0843, 0.4057, 0.381], ["Zr", 0.3937, 0.4151, 0.1215], ["O", 0.8715, 0.0145, 0.7122], ["O", 0.5709, 0.3532, 0.1458], ["Zr", 0.4722, 0.9305, 0.6889], ["O", 0.5451, 0.7713, 0.7499]]}, "run_times": ["r²SCAN and HSE06 on the channel's crystal in our DFT code (8 atoms): 8 s on 16 vCPUs (Intel Xeon).", "melt, quench and vibrations of the glass with PET-MAD, 6 runs (99 atoms): 1,670 to 2,918 s each on 4 vCPUs (AMD EPYC).", "r²SCAN relaxation of the glass in our DFT code, 6 runs (99 atoms): 183 to 758 s each on 16 vCPUs (Intel Xeon).", "levels of the glass in our DFT code, once with HSE06 and twice with dielectric-dependent PBE0, 6 runs (99 atoms): 247 to 426 s each on 16 vCPUs (Intel Xeon).", "melt and quench of the insulator on the channel with PET-MAD, 10 runs (268 atoms): 1,160 to 2,549 s each on 16 vCPUs (AMD EPYC).", "r²SCAN relaxation of the stack in our DFT code, 10 runs (364 atoms): 274 to 858 s each on 16 vCPUs (Intel Xeon)."]}